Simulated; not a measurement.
{"formula": "MgZn6Ga8", "space_group": "R-3", "property": "relaxed structure and formation energy", "method": {"name": "r²SCAN", "program": "dft", "known_error": "On alloys and other crystals with few anions or none in our tests, it missed measured formation enthalpies by 0.05 eV per atom and volumes by 1.5% on average. Its competing phases and elements may have used any of our builds. Put on one zero, their energies agreed within 0.13 meV per atom in nine of ten, but about one magnetic run in fifty ended in another state."}, "notes": ["The hull is built from a list of measured and predicted phases of these elements, in the same method. Most of those were relaxed by a learned potential and then loosely by DFT, which in a few left the potential's cell as it was.", "The states at the Fermi level are averaged over about 0.1 eV.", "A label such as Ga1 counts that element's sites, in the structure's order.", "The formation energy is relative to hcp Mg, hcp Zn and α-Ga.", "Our list of phases has no other structure of this formula, so none was compared."], "structure": {"cell": {"a": 7.391, "c": 17.105}, "sites": [["Mg", "3a", 0, 0, 0], ["Zn", "18f", 0.0247, 0.3651, 0.932], ["Ga", "6c", 0, 0, 0.3483], ["Ga", "18f", 0.0191, 0.3253, 0.1124]], "relaxed_in": "r²SCAN", "before_relaxation": {"source": "a calculated one from the Alexandria database", "space_group": "R-3", "cell": {"a": 7.502, "c": 17.472}, "sites": [["Mg", "3a", 0, 0, 0], ["Zn", "18f", 0.0088, 0.3552, 0.9341], ["Ga", "6c", 0, 0, 0.337], ["Ga", "18f", 0.0098, 0.3205, 0.113]]}}, "values": {"formation_energy_eV_per_atom": 0.093, "energy_above_hull_meV_per_atom": 129, "cohesive_energy_eV_per_atom": 2.12, "band_gap_eV": 0.0, "states_at_fermi_level_per_eV_per_atom": 0.3, "unenhanced_sommerfeld_coefficient_mJ_per_K2_per_mol_of_atoms": 0.71, "density_g_per_cm3": 6.0, "volume_Å3_per_atom": 17.98, "magnetic_order": "none", "dimensions_of_bonding": 3, "is_polar": false, "nearest_neighbours_Å": {"Zn–Ga": 2.58, "Mg–Zn": 2.86}, "neighbours": {"Mg": "6 Zn at 2.86 Å and 6 Ga at 3.03 Å", "Zn": "7 Ga (6 at 2.58 to 2.69 and 1 at 3.10 Å) and 1 Mg at 2.86 Å", "Ga1": "6 Zn (3 at 2.67 and 3 at 2.69 Å) and 3 Ga at 2.95 Å", "Ga2": "5 Zn (2 at 2.58, 2 at 2.62 and 1 at 3.10 Å), 4 Ga (1 at 2.95, 2 at 3.06 and 1 at 3.17 Å) and 1 Mg at 3.03 Å"}, "shortest_distances_of_other_pairs_Å": {"Zn–Zn": 3.2}, "lowest_mixture_of_other_formulas": [{"formula": "Ga", "share_of_atoms": 0.533}, {"formula": "Mg2Zn11", "space_group": "Pm-3", "share_of_atoms": 0.433, "formation_energy_eV_per_atom": -0.084, "structure_is_from": "the Materials Project"}, {"formula": "Zn", "share_of_atoms": 0.033}], "energy_above_that_mixture_meV_per_atom": 129}, "notes_on_the_results": {"notes": ["DFT reaches this structure both by itself and after a learned potential has taken the relaxation's first steps. No distortion of lower symmetry was looked for, except any that an order of spins or orbitals brings, so the crystal may be unstable against one.", "No lower state came from starting with parallel spins."]}, "run_times": {"relaxation_and_ground_state": ["The learned potential PET-MAD, first guess at the structure, which DFT may not use (15 atoms): 12 s on 4 vCPUs (AMD EPYC).", "r²SCAN single point, 3 runs (15 atoms): from 14 s (5×5×5 k-mesh, light settings) to 21 s (50 k-points, spin-polarised) on 4 vCPUs (Intel Xeon), summing to 54 s.", "r²SCAN single point, 3 runs (15 atoms): from 12 s (5×5×5 k-mesh, spin-polarised, light settings) to 17 s (7×7×7 k-mesh) on 16 vCPUs (Intel Xeon), summing to 45 s.", "r²SCAN relaxation, 3 runs (15 atoms): from 9 s (162 k-points, 6 steps) to 56 s (7×7×7 k-mesh, 7 steps) on 16 vCPUs, summing to 79 s.", "r²SCAN single point with band energies (15 atoms, 162 k-points, bands at 145 k-points): 19 s on 16 vCPUs (Intel Xeon).", "Together these used 43 vCPU-minutes."]}}